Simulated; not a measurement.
{"formula": "Rb3HoY2Te6", "space_group": "C2/m", "property": "refractive index and optical absorption", "method": {"name": "r²SCAN+rVV10 by independent particles, moved to HSE06's gap, without excitons, local fields, phonons or spin–orbit coupling", "program": "our DFT code", "known_error": "We have no test with 4f electrons held in the core, and in our tests on 54 other crystals with direct gaps over 1.2 eV, it missed the refractive index measured below the gap by 3% on average."}, "notes": ["If p, d or f levels of Te form a band edge, spin–orbit coupling mixes them, which can brighten a weak or forbidden transition, though not one that parity forbids. The 4f electrons of Ho are held in the core, so every transition from or to them is missing, and the real crystal can absorb light below these onsets.", "The onsets share the error of HSE06's gap. In our tests on six semiconductors with 4f electrons in the core, HSE06's gap was narrower than the measured one, mostly an edge of absorption, by 0.35 eV on average and by up to 0.6.", "Coordinates of k are in the reciprocal axes of the conventional cell.", "The remaining notes are on the crystal's structure and ground state.", "Ho is calculated as trivalent, with its 4f electrons held in the core, so their moment and levels are left out. Its PAW file is pslibrary's, regenerated with an added f projector that was set by agreement with VASP.", "The gap in r²SCAN+rVV10 is typically 20 to 30% too narrow, by our tests.", "With spin–orbit coupling a gap in r²SCAN+rVV10 is usually too narrow, so it needn't be nearer the real one than the gap without.", "The ground state's values with spin–orbit coupling are our DFT code's without it, plus the changes that VASP finds in r²SCAN, since our DFT code can't add it with our PAW files that hold 4f electrons in the core."], "caution": "Some of these results are doubtful; see the notes after them.", "values": {"refractive_index_at_long_wavelengths": 2.45, "electronic_permittivity": 6.0, "refractive_index_at_589_nm": 2.72, "refractive_index_at_589_nm_by_polarisation": {"perpendicular to the ab plane": 2.55, "along b": 2.8, "along a": 2.8}, "birefringence_at_long_wavelengths": 0.14, "birefringence_at_589_nm": 0.247, "abbe_number": null, "onset_of_direct_absorption_at_1_per_μm_eV": 2.96, "onset_above_band_gap_eV": 0.97, "onset_of_direct_absorption_at_10_per_μm_eV": 3.01, "direct_absorption_at_589_nm_per_μm": 0, "efficiency_of_an_ideal_solar_cell_0.5_μm_thick_by_direct_absorption_percent": 3.2}, "structure": {"cell": {"a": 7.758, "b": 13.437, "c": 8.82, "beta": 107.05}, "sites": [["Rb", "2a", 0, 0, 0], ["Rb", "4g", 0, 0.3328, 0], ["Ho", "2d", 0, 0.5, 0.5], ["Y", "4h", 0, 0.1666, 0.5], ["Te", "4i", 0.2356, 0, 0.7018], ["Te", "8j", 0.233, 0.3342, 0.7015]], "relaxed_in": "r²SCAN+rVV10", "starting_structure": "a calculated one from the Alexandria database"}, "ground_state": {"method": "r²SCAN+rVV10", "program": "our DFT code", "energy_above_hull_meV_per_atom": 0, "magnetic_order_without_4f_moments": "none"}, "notes_on_the_results": {"notes": ["Every transition is moved up by 0.42 eV, which makes the least direct gap 2.66 eV, as in HSE06. The band gap in HSE06 is 1.99 eV, and without phonons nothing is absorbed between the two.", "The transition across r²SCAN+rVV10's least direct gap, at a point near k = (0, 0.83, 0), is forbidden or nearly so: its Kane energy 2|p|²/m is under 0.01 eV. The first transition at that point whose mean Kane energy is 1 eV or more lies 0.54 eV higher.", "Direct absorption that is under 1 per μm, but can still matter in a thick piece, begins at the least direct gap of 2.66 eV.", "The polarisations' onsets lie close together: their spread, from where one reaches 1 per μm to where all do, is 0.01 eV.", "Up to 10 eV, the mean ε₂, smoothed by 0.1 eV, has peaks of 11 at 3.3 eV, 8.7 at 5.3 eV, 8.2 at 6.4 eV and 4.4 at 8.1 eV.", "The mean index rises by 0.3087 from 656 to 486 nm, for an Abbe number of 5.6, which doesn't count, since the crystal absorbs at or near those wavelengths.", "Sunlight (AM1.5G) offers 14.8 mA/cm² above the band gap of 1.99 eV, of which a film 500 nm thick on a mirror, with no reflection at its front, absorbs 2.1 by direct transitions. With only the radiative loss of a perfect absorber with that gap, a film's efficiency would be 3.2%. With so indirect a gap a real film also absorbs with a phonon's help, as silicon does, and could be far more efficient.", "Spin–orbit coupling, which is left out, narrows the least direct gap by an estimated 0.12 eV, and may move the onsets by as much.", "The remaining notes are on the crystal's structure and ground state.", "The ground state's band edges weren't searched for again with spin–orbit coupling, so its gap with that may be too wide."]}, "run_times": {"this_property": ["Our DFT code, HSE06 single point with band energies (12 atoms, 3×3×3 k-mesh, bands at 9 k-points): 4.6 min on 16 vCPUs (Intel Xeon).", "Our DFT code, r²SCAN+rVV10 single point with independent-particle optics (12 atoms, 45 k-points, 168 bands, k·p interpolation between the k-points): 3.0 min on 4 vCPUs (Intel Xeon).", "Our DFT code, r²SCAN+rVV10 single point with independent-particle optics (12 atoms, 45 k-points, 1 k-point for the optics, 41 empty bands): 69 s on 4 vCPUs (Intel Xeon).", "Together these used 91 vCPU-minutes."]}}